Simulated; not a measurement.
{"formula": "NiIr2Zn5", "space_group": "I4/mmm", "property": "relaxed structure and formation energy", "method": {"name": "r²SCAN", "program": "our DFT code", "known_error": "On magnetic metals in our tests, it missed measured formation enthalpies by 0.08 eV per atom and volumes by 2% on average. Its competing phases and elements may have used any of our builds. Put on one zero, their energies agreed within 0.13 meV per atom in nine of ten, but about one magnetic run in fifty ended in another state."}, "notes": ["A learned potential took the relaxation's first steps, and DFT finished it. No distortion of lower symmetry was looked for, except any that an order of spins or orbitals brings, so the crystal may be unstable against one.", "The values with spin–orbit coupling rest on a further run, with no atom moved and the spins started along c. All the others leave it out. In our tests on six compounds, our DFT code and VASP differed by 0.01 eV per atom on average in the coupling's effect on the formation energy.", "The hull is built from a list of measured and predicted phases of these elements, in the same method. Most of those were relaxed by a learned potential and then loosely by DFT, which in a few left the potential's cell as it was.", "In our tests the cohesive energies of 22 transition metals missed by 0.4 eV per atom on average, and a compound carries its elements' errors in proportion.", "The states at the Fermi level are averaged over about 0.1 eV.", "A label such as Zn1 counts that element's sites, in the structure's order.", "The formation energy is relative to ferromagnetic fcc Ni, fcc Ir and hcp Zn.", "Our list of phases has no other structure of this formula, so none was compared."], "caution": "Some of these results are doubtful; see the notes after them.", "structure": {"cell": {"a": 5.862, "c": 6.122}, "sites": [["Ni", "2a", 0, 0, 0], ["Ir", "4c", 0, 0.5, 0], ["Zn", "2b", 0, 0, 0.5], ["Zn", "8f", 0.25, 0.25, 0.25]], "relaxed_in": "r²SCAN", "before_relaxation": {"source": "a calculated one from the Alexandria database", "space_group": "I4/mmm", "cell": {"a": 5.968, "c": 6.152}, "sites": [["Ni", "2a", 0, 0, 0], ["Ir", "4c", 0, 0.5, 0], ["Zn", "2b", 0, 0, 0.5], ["Zn", "8f", 0.25, 0.25, 0.25]]}}, "values": {"formation_energy_eV_per_atom": -0.232, "energy_above_hull_meV_per_atom": 56, "cohesive_energy_eV_per_atom": 3.51, "band_gap_eV": 0.0, "states_at_fermi_level_per_eV_per_atom": 0.29, "unenhanced_sommerfeld_coefficient_mJ_per_K2_per_mol_of_atoms": 0.68, "density_g_per_cm3": 12.16, "volume_Å3_per_atom": 13.15, "magnetic_order": "ferromagnetic", "kind_of_order_is_decided_in_this_method": true, "net_moment_μB_per_formula_unit": 0.23, "formation_energy_with_spin_orbit_eV_per_atom": -0.22, "band_gap_with_spin_orbit_eV": 0.0, "states_at_fermi_level_with_spin_orbit_per_eV_per_atom": 0.3, "dimensions_of_bonding": 3, "is_polar": false, "nearest_neighbours_Å": {"Ir–Zn": 2.58, "Ni–Zn": 2.58, "Zn–Zn": 2.58}, "neighbours": {"Ni": "8 Zn at 2.58 Å and 4 Ir at 2.93 Å", "Ir": "10 Zn (8 at 2.58 and 2 at 2.93 Å), 2 Ni at 2.93 Å and 2 Ir at 3.06 Å", "Zn1": "8 Zn at 2.58 Å and 4 Ir at 2.93 Å", "Zn2": "2 Ni at 2.58 Å, 4 Ir at 2.58 Å and 6 Zn (2 at 2.58 and 4 at 2.93 Å)"}, "lowest_mixture_of_other_formulas": [{"formula": "Ir4Zn9", "space_group": "I4/mmm", "share_of_atoms": 0.65, "formation_energy_eV_per_atom": -0.305, "structure_is_from": "our own calculations"}, {"formula": "NiIrZn2", "space_group": "P4/mmm", "share_of_atoms": 0.2, "formation_energy_eV_per_atom": -0.256, "structure_is_from": "Alexandria"}, {"formula": "NiZn", "space_group": "P4/mmm", "share_of_atoms": 0.15, "formation_energy_eV_per_atom": -0.254, "structure_is_from": "the Materials Project"}], "energy_above_that_mixture_meV_per_atom": 56}, "notes_on_the_results": {"notes": ["DFT often gives a metal weak moments that the real one lacks, so this one's may not be real.", "Its electrons could fill whole bands, but these overlap the next by at least 1.32 eV."]}, "run_times": {"relaxation_and_ground_state": ["The learned potential PET-OMat, first guess at the structure, which DFT may not use (8 atoms): 7 s on 4 vCPUs (AMD EPYC).", "Our DFT code, r²SCAN single point, 8 runs: from 6 s (8 atoms, 7×7×7 k-mesh, light settings) to 29 s (16 atoms, 144 k-points, spin-polarised, light settings) on 4 vCPUs (AMD EPYC), summing to 1.9 min.", "Our DFT code, r²SCAN single point, 2 runs (16 atoms, spin-polarised, light settings): 17 s (144 k-points) and 24 s (180 k-points) on 16 vCPUs (AMD EPYC).", "Our DFT code, r²SCAN relaxation (8 atoms, 7×7×7 k-mesh, spin-polarised, 5 steps): 10 s on 16 vCPUs (AMD EPYC).", "Our DFT code, r²SCAN single point with band energies (8 atoms, 864 k-points, bands at 197 k-points, spin-polarised): 10 s on 16 vCPUs (AMD EPYC).", "Our DFT code, r²SCAN single point with density of states (8 atoms, 6×6×6 k-mesh, 12×12×12 k-mesh for the density of states, spin-polarised): 10 s on 16 vCPUs (AMD EPYC).", "Our DFT code, r²SCAN+SOC single point with density of states (8 atoms, 6×6×6 k-mesh, 12×12×12 k-mesh for the density of states): 23 s on 16 vCPUs (AMD EPYC).", "Together these used 33 vCPU-minutes."]}}